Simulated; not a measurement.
{"formula": "Sr2Ca3Bi2Cu4O12", "space_group": "I4/mmm", "property": "relaxed structure and formation energy", "method": {"name": "r²SCAN", "program": "dft", "known_error": "On layered and molecular crystals in our tests, it missed measured formation enthalpies by 0.09 eV per atom on average, and without dispersion forces made volumes 4% too large. Its competing phases and elements may have used any of our builds. Put on one zero, their energies agreed within 0.13 meV per atom in nine of ten, but about one magnetic run in fifty ended in another state."}, "notes": ["The values with spin–orbit coupling rest on a further run, with no atom moved and the spins started along c. All the others leave it out. In our tests on four compounds of Pb, formation energies lay 0.12 eV per atom below measured enthalpies on average without the coupling, and 0.03 below with it.", "The hull is built from a list of measured and predicted phases of these elements, in the same method. Most of those were relaxed by a learned potential and then loosely by DFT, which in a few left the potential's cell as it was.", "In our tests the cohesive energies of 22 transition metals missed by 0.4 eV per atom on average, and a compound carries its elements' errors in proportion.", "Without spin–orbit coupling, which lowers free atoms of Tl, Pb, Bi and Po, the cohesive energy is too high.", "The states at the Fermi level are averaged over about 0.1 eV.", "A label such as Ca1 counts that element's sites, in the structure's order.", "Our list of phases has no other structure of this formula, so none was compared.", "r²SCAN binds monovalent Cu in oxides too weakly against divalent Cu and the metal, by about 0.1 eV for each Cu atom in our test against measurement. So it makes Cu₂O unstable against CuO and Cu, though the real one is stable.", "Without a U, r²SCAN can turn an insulating oxide or halide with moments into a metal.", "r²SCAN can give a metal moments that are too large, or that the real one lacks, and can choose the wrong order."], "values": {"formation_energy_eV_per_atom": -1.881, "energy_above_hull_meV_per_atom": 71, "cohesive_energy_eV_per_atom": 4.67, "band_gap_eV": 0.0, "states_at_fermi_level_per_eV_per_atom": 0.11, "unenhanced_sommerfeld_coefficient_mJ_per_K2_per_mol_of_atoms": 0.25, "density_g_per_cm3": 6.2, "volume_Å3_per_atom": 13.5, "magnetic_order": "antiferromagnetic", "kind_of_order_is_decided_in_this_method": true, "net_moment_μB_per_formula_unit": 0.0, "formation_energy_with_spin_orbit_eV_per_atom": -1.854, "band_gap_with_spin_orbit_eV": 0.0, "states_at_fermi_level_with_spin_orbit_per_eV_per_atom": 0.11, "dimensions_of_bonding": 2, "is_polar": false, "nearest_neighbours_Å": {"Cu–O": 1.88, "Bi–O": 2.02, "Ca–O": 2.44, "Sr–O": 2.6}, "neighbours": {"Sr": "9 O (4 at 2.60, 1 at 2.73 and 4 at 2.77 Å)", "Ca1 and Ca2": "8 O at 2.44 to 2.48 Å [CaO₈ cube]", "Bi": "5 O (1 at 2.02 and 4 at 2.66 Å)", "Cu1": "5 O (4 at 1.88 and 1 at 2.60 Å) [CuO₄ square]", "Cu2": "4 O at 1.88 Å [CuO₄ square]", "O1": "4 Bi at 2.66 Å and 1 Sr at 2.73 Å", "O2": "1 Bi at 2.02 Å, 1 Cu at 2.60 Å and 4 Sr at 2.77 Å", "O3": "2 Cu at 1.88 Å (179° apart) and 4 Ca (2 at 2.46 and 2 at 2.48 Å)", "O4": "2 Cu at 1.88 Å (178° apart), 2 Ca at 2.44 Å and 2 Sr at 2.60 Å"}, "shortest_distances_of_other_pairs_Å": {"Ca–Cu": 3.07, "Cu–Cu": 3.13, "Ca–Ca": 3.2, "Sr–Cu": 3.23, "Sr–Ca": 3.35, "Sr–Sr": 3.77, "Bi–Bi": 3.77, "Sr–Bi": 3.87}, "lowest_mixture_of_other_formulas": [{"formula": "Sr2Bi2O5", "space_group": "Pnma", "share_of_atoms": 0.391, "formation_energy_eV_per_atom": -2.13, "structure_is_from": "the Materials Project"}, {"formula": "CaCu3O4", "space_group": "Pm-3n", "share_of_atoms": 0.348, "formation_energy_eV_per_atom": -1.402, "structure_is_from": "the Materials Project"}, {"formula": "Ca2CuO3", "space_group": "Immm", "share_of_atoms": 0.261, "formation_energy_eV_per_atom": -2.418, "structure_is_from": "the Materials Project"}], "energy_above_that_mixture_meV_per_atom": 71}, "structure": {"cell": {"a": 3.767, "c": 43.773}, "sites": [["Sr", "4e", 0, 0, 0.1498], ["Ca", "2a", 0, 0, 0], ["Ca", "4e", 0, 0, 0.0732], ["Bi", "4e", 0, 0, 0.2862], ["Cu", "4e", 0, 0, 0.3919], ["Cu", "4e", 0, 0, 0.4635], ["O", "4e", 0, 0, 0.2122], ["O", "4e", 0, 0, 0.3325], ["O", "8g", 0, 0.5, 0.0363], ["O", "8g", 0, 0.5, 0.1087]], "relaxed_in": "r²SCAN", "before_relaxation": {"source": "a calculated one from the Materials Project", "space_group": "I4/mmm", "cell": {"a": 3.815, "c": 44.347}, "sites": [["Sr", "4e", 0, 0, 0.1512], ["Ca", "2a", 0, 0, 0], ["Ca", "4e", 0, 0, 0.0742], ["Bi", "4e", 0, 0, 0.2834], ["Cu", "4e", 0, 0, 0.391], ["Cu", "4e", 0, 0, 0.4629], ["O", "4e", 0, 0, 0.2171], ["O", "4e", 0, 0, 0.3299], ["O", "8g", 0, 0.5, 0.0368], ["O", "8g", 0, 0.5, 0.1104]]}}, "notes_on_the_results": {"notes": ["DFT reaches this structure both by itself and after a learned potential has taken the relaxation's first steps. No distortion of lower symmetry was looked for, except any that an order of spins or orbitals brings, so the crystal may be unstable against one.", "Through its 9 O, Sr shares faces with 4 Sr, 1 Ca and 4 Cu, edges with 4 Bi, and corners with 4 Sr and 4 Ca. Through its 8 O, Ca1 shares faces with 2 Ca, edges with 4 Ca and 8 Cu, and corners with 8 Ca. Through its 8 O, Ca2 shares faces with 1 Sr and 1 Ca, edges with 4 Ca and 8 Cu, and corners with 4 Sr and 4 Ca. Through its 5 O, Bi shares edges with 4 Sr and 4 Bi, and corners with 4 Bi (Bi–O–Bi 177°) and 1 Cu. Through its 5 O, Cu1 shares faces with 4 Sr, edges with 4 Ca, and corners with 1 Bi and 4 Cu (Cu–O–Cu 178°). Through its 4 O, Cu2 shares edges with 8 Ca, and corners with 4 Cu (Cu–O–Cu 179°).", "The strongest bonds, judged by their lengths, form layers, and the shortest contact between those is Bi–O at 3.24 Å.", "The formation energy is relative to fcc Sr (ferromagnetic in r²SCAN, unlike the real metal; the moments lower that metal by about 8 meV per Sr atom), fcc Ca, rhombohedral Bi, fcc Cu and O₂ molecules.", "The relaxed crystal is itself among the listed phases, one from the Materials Project, and the Materials Project or the COD lists a sample in its space group."]}, "run_times": {"relaxation_and_ground_state": ["The learned potential PET-MAD, first guess at the structure, which DFT may not use (23 atoms): 10 s on 4 vCPUs (Intel Xeon).", "r²SCAN single point, 13 runs (23 atoms): from 15 s (81 k-points, light settings) to 98 s (81 k-points, spin-polarised, light settings) on 4 vCPUs (AMD EPYC), summing to 7.3 min.", "r²SCAN single point, 12 runs (46 atoms, spin-polarised, light settings): from 18 s (64 k-points) to 58 s (100 k-points) on 16 vCPUs, summing to 6.5 min.", "r²SCAN relaxation, 10 runs: from 19 s (23 atoms, 400 k-points, 3 steps) to 1.7 min (46 atoms, 160 k-points, spin-polarised, 4 steps) on 16 vCPUs (AMD EPYC), summing to 7.0 min.", "r²SCAN relaxation, 2 runs (46 atoms, spin-polarised): 24 min (160 k-points, 6 steps) and 28 min (77 k-points, 10 steps) on 32 vCPUs (AMD EPYC).", "r²SCAN single point (46 atoms, 160 k-points, spin-polarised): 4.8 min on 32 vCPUs (AMD EPYC).", "r²SCAN single point with band energies (46 atoms, 160 k-points, bands at 123 k-points, spin-polarised): 5.0 min on 16 vCPUs (Intel Xeon).", "r²SCAN single point with density of states (46 atoms, 72 k-points, 576-point k-mesh for the density of states, spin-polarised): 3.0 min on 16 vCPUs (AMD EPYC).", "r²SCAN+SOC single point with density of states (46 atoms, 72 k-points, 576-point k-mesh for the density of states): 9.8 min on 16 vCPUs (AMD EPYC).", "Together these used 39 vCPU-hours."]}}